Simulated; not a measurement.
{"formula": "Ho3PON4", "space_group": "I4/mcm", "property": "orbital make-up of the electronic states", "method": {"name": "r²SCAN, with Löwdin's projections of the states", "program": "our DFT code", "known_error": "In our tests on 61 crystals, our DFT code and VASP agreed within 0.05 eV on a centre and 1 point on a share nine times in ten, but another choice of orbitals often changes a share by 10 to 60% of itself, and typically moves a centre by 0.1 eV, or by 0.3 for an early metal's d and 0.7 for a metal's p."}, "notes": ["Our DFT code projects the states on free atoms' orbitals, made orthogonal by Löwdin's method, and our own script averages over energy, so counts and shares are approximate.", "A shell's centre is the mean energy of the middle 80% of its filled states, over all its element's atoms, and its marks are the means around their 10% and 90% points. Its count includes its share of the bonds, so a formally empty shell has one too.", "What a shell has below the lowest energy that is counted, as in the 2s bands of N, O and F, is left out, so its count can be short.", "Energies are from the valence-band top, and states are counted down to −12 eV. A shell may have gaps between its marks, so its centre is a mean and needn't be a level. Weight in a distant band can pull a mark far out, and the centre too.", "The shares of the highest filled and the lowest empty state are means over any states that are degenerate with them. Those within 0.3 eV can differ, since a flatter band nearby can outweigh that state.", "The rest of the states lies in shells that aren't named, such as most elements' outer s, or in no orbital, as between the atoms. Most metals' empty p shells aren't projected on, so their neighbours' counts and shares take in part of that weight.", "The d shell of Ho is wide enough to take in part of the neighbours' states, so its weight in the filled states can be too high.", "The remaining notes are on the crystal's structure and ground state.", "Ho is calculated as trivalent, with its 4f electrons held in the core, so their moment and levels are left out. Its PAW file is pslibrary's, regenerated with an added f projector that was set by agreement with VASP.", "The gap in r²SCAN is usually too narrow, but the 4f levels that are left out, above all Pr's and Tb's, can really lie inside a wide gap, and make the real one narrower still."], "structure": {"cell": {"a": 6.302, "c": 10.531}, "sites": [["Ho", "4a", 0, 0, 0.25], ["Ho", "8h", 0.1747, 0.6747, 0], ["P", "4b", 0, 0.5, 0.25], ["O", "4c", 0, 0, 0], ["N", "16l", 0.142, 0.642, 0.3495]], "relaxed_in": "r²SCAN", "starting_structure": "a calculated one from the Open Quantum Materials Database"}, "values": {"filled_shells": {"Ho 5d": {"electrons_per_atom": 1.4, "centre_eV": -3.8, "lower_mark_eV": -6.3, "upper_mark_eV": -1.5}, "P 3p": {"electrons_per_atom": 1.1, "centre_eV": -5.76, "lower_mark_eV": -6.4, "upper_mark_eV": -4.4}, "O 2p": {"electrons_per_atom": 4.9, "centre_eV": -3.74, "lower_mark_eV": -5.1, "upper_mark_eV": -2.0}, "N 2p": {"electrons_per_atom": 4.2, "centre_eV": -3.29, "lower_mark_eV": -6.3, "upper_mark_eV": -1.1}}, "shares_within_0.3_eV_of_the_valence_band_top_percent": {"N 2p": 90, "Ho 5d": 7, "the rest": 2}, "shares_within_0.3_eV_of_the_conduction_band_bottom_percent": {"Ho 5d": 72, "N 2p": 11, "P 3p": 6, "O 2p": 1, "the rest": 11}, "shares_of_the_highest_filled_state_percent": {"N 2p": 94, "Ho 5d": 4, "the rest": 2}, "shares_of_the_lowest_empty_state_percent": {"Ho 5d": 70, "N 2p": 10, "P 3p": 7, "the rest": 13}}, "ground_state": {"method": "r²SCAN", "program": "our DFT code", "energy_above_hull_meV_per_atom": 0, "magnetic_order_without_4f_moments": "none"}, "run_times": {"this_property": ["Our DFT code, r²SCAN single point with density of states (18 atoms, 5×5×5 k-mesh, 11×11×11 k-mesh for the density of states): 17 s on 16 vCPUs (AMD EPYC)."]}}